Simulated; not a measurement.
{"what": "the Si 2p and O 1s XPS lines at a defect", "defect": "a dangling bond on Si, backed by three Si", "place": "0.7 Å into the Si from interface 4, the lower (001) face of Si under SiO₂", "stack": "Hf₀.₅Zr₀.₅O₂/SiO₂ on Si(001)", "series": ["XPS lines: the dangling bond left at site 116 in a stack of HfO₂/SiO₂ on Si(001), and in stacks of the same bonding, by the high-κ layer's share of Zr", "XPS lines: the dangling bonds of one stack, in a stack of Hf₀.₅Zr₀.₅O₂/SiO₂ on Si(001)"], "model": "The clean cell has 289 atoms and is 10.9 × 10.9 Å in the plane. It repeats 16 Å of Si, 6 Å of amorphous SiO₂, 10 Å of amorphous Hf₀.₅Zr₀.₅O₂ and 6 Å of amorphous SiO₂, with no vacuum. The cell is a periodic stack of 16 Å of Si(001), at its own r²SCAN lattice in the plane, and 10 Å of amorphous Hf₀.₅Zr₀.₅O₂, of about 7.5 g/cm³, with 6 Å of amorphous SiO₂ between them on each side. The channel's two faces have 24 Si–O and 4 Si–H bonds, and 2 Si–Si between their own atoms. The film has just enough oxygen to close every shell. The learned potentials NEP89 and PET-MAD melted the film and cooled it over about 160 ps, with restraints that kept the faces' chosen bonds, the layers and a small dipole, and kept it from crystallising. It was chosen from several such quenches for a clean gap and a weak field in the channel, in r²SCAN, as HfO₂/SiO₂ on Si(001), whose elements were then changed. r²SCAN made and undid 12 defects in it, to let it settle, and relaxed its atoms and its period. A real interface has many local structures, and this is only one model.", "method": "XPS binding energies by ΔSCF in VASP 6.6.1, with plane waves to 420 eV and PAW potentials, in the screened hybrid HSE06, the meta-GGA r²SCAN and the GGA PBEsol, each self-consistent. A binding energy is the total energy with one core electron taken from one atom, less the ground state's, with the atoms held. The valence electrons relax about the hole. The hole is spherical and has no spin, and the other core electrons are frozen, so there are no multiplets, spin–orbit splittings, satellites or widths. The structures were relaxed beforehand in our DFT code's HSE06. The runs have the one k-point (¼, ¼, ¼). The electron leaves the cell, and the hole's periodic images are removed by this study's own solution of Komsa and Pasquarello's model, with the layers' calculated optical permittivities. That leaves a lone hole at its nearest interface, with the thick layer on each side going on for ever, and with any layer of under 8.5 Å between them as it is. No layer has free carriers. The defect has the lowest form that a search found near its site, from starts that were built by rule or proposed by learned potentials. It's named as it was built, and its bonds show what it became. Only a few of the added and near atoms have a hole. Most near ones were picked for a bond to an added atom or for the largest change of their potential in our DFT code, so they aren't typical. Each charge has the spin that a search for lower electronic states found in our DFT code, and keeps it with the hole. Of the charges that stayed at the defect, those given are up to three that HSE06 has lowest as the Fermi level crosses the gap of Si, with the one at its top, and the neutral one of a bare O vacancy. None under −4 was tried, and those over +4 only for some impurities and added protons. The defect's own images are removed by that model too, with static permittivities, and its cell is lined up with the clean stack at the far atoms. The PAW files are H, Hf_sv_GW, O, Si_GW and Zr_sv. VASP's warning from BRMIX comes once, as a charged cell's run starts from neutral atoms' densities, and is harmless there. Where mixing didn't settle, a run went on by direct minimisation, and any error from FEXCP is that first try's.", "known_errors": "Against measurements, this study's HSE06 values (r²SCAN's at metals) were off on average by 0.32 eV (28.4%) in 55 shifts of atoms at interfaces or defects (with the right sign in 50 of the 51 of 0.3 eV or more), 0.33 eV (12.1%) in 16 shifts between layers (with the right sign in 16 of the 16 of 0.3 eV or more) and 0.42 eV (42% of a typical shift of 1 eV) in 38 lines counted from another element's or from a metal's Fermi level. Our marks are 25% with nine right signs in ten for each of the first two groups, and 0.5 eV for the third. By those, the first misses. Without GeO₂'s values, whose miss led us to change Ge's PAW file, the first group was 0.29 eV (26.6%) off, and the first misses. 49 more measured values have no calculated one. A measured peak's assignment to a bonding is itself often inferred, and some were measured on another shell, as Ga's and Ge's 3d. Of the shifts in the first two groups, Si's 36 were 0.20 eV (10.8%) off; O's 12 were 0.50 eV (32.1%) off. As a test of the frozen core, HSE06's shifts between gas molecules were set against all-electron ΔSCF in PySCF: Si 2p was, on average over 5 shifts, 0.26 eV (12%) too large; O 1s was, on average over 15 shifts, 0.02 eV (1%) off. In r²SCAN, a cell of twice the area moved six shifts in three clean stacks by up to 0.04 eV (4% of a shift of 1 eV), and a 4 × 4 mesh of k-points by up to 0.01. A shift between two layers includes this model's interface dipole. Its error can only be judged from the band offsets, which have the functional's own error too. In our DFT code's HSE06 its barrier for holes from Si into amorphous SiO₂, as a mean over its interfaces, is 0.60 eV (13%) under the median of 4 laboratories' measurements. Over this study's defects the size checks average 0.02, 0.03 and 0.07 eV at charges 0, ±1 and ±2 (about 9, 3 and 6% of the initial-state changes), though far-reaching forms have none. At ±3 and ±4, where few have one, the correction for the defect's images averages 0.4 eV (25%). No higher charge has one, so those are the least sure. ", "notes": ["An unpaired electron splits the lines of the atoms that it lies on, and the values are of the mean.", "A hole and its periodic images can pull an empty level under the filled ones, and the lowest state then has electrons in that level, which sudden photoemission need not put there. Where that happened or was likely, or the run didn't settle, the value is instead that of the state which direct minimisation reaches from the ground state's orbitals, with no empty bands, of which VASP warns. That is so in HSE06, r²SCAN and PBEsol for O270 in the clean stack, and in r²SCAN and PBEsol for O196 in the clean stack and O142 in the clean stack.", "No value is given where it wasn't run, as r²SCAN's hole had drawn electrons into an empty level. That is so in HSE06 for Si6 in charge 0.", "No value is given where the hole pulls an empty level under the filled ones, and draws electrons into it, which sudden photoemission need not do. That is so in r²SCAN and PBEsol for Si6 in charge 0, and in PBEsol for O115 in charge 0."], "conventions": "A shift is positive where the binding energy is higher, and counts from a layer's mean line in the clean stack: Si 2p from that of the Si and O 1s from that of the amorphous SiO₂ between interfaces 1 and 2. A mean line is that of the layer's regular inner atoms, with their mean initial state and the mean screening of up to three of them. A shift's initial-state part is that of the core's Kohn–Sham level in the ground state, and its final-state part is the rest, which comes from how the hole is screened. Each binding energy is calculated as a difference from the same line in a gas, and put on an absolute scale by the measured Si 2p at 107.3 eV in SiH₄ (as given in Ozaki, arXiv:1607.05544, 2016) and O 1s at 539.9 eV in H₂O (as given in Huang, J. Chem. Theory Comput., 20, 7990, 2024). A shift uses no measured value. The valence edge of Si is its bulk's, at the layer's middle in the clean stack, in each functional's own bands, and a crystal's includes spin–orbit coupling. Its distance from this cell's last filled level is our DFT code's, with r²SCAN's for PBEsol. A measurement from the Fermi level is higher by that level's height over the edge. An IAO charge is an atom's charge in our DFT code's intrinsic atomic orbitals, in HSE06, without the hole. Atoms keep their numbers in the clean stack. A depth counts from the plane that divides two layers, which an interface's own atoms can lie on either side of. Interface 1 is the upper (001) face of Si under SiO₂. Interface 2 is the first interface of SiO₂ with Hf₀.₅Zr₀.₅O₂. Interface 3 is the second interface of SiO₂ with Hf₀.₅Zr₀.₅O₂. Interface 4 is the lower (001) face of Si under SiO₂. Added atoms follow the last. A change is an atom's binding energy with the defect, less its own in the clean stack. Places in Å count from the defect's centre, with z across the layers. A size check is what a cell of twice the area, relaxed again, would add to a line's initial-state part, going by the potential at that atom in our DFT code's HSE06. The values don't include it.", "mean_lines_of_the_clean_stack": [{"line": "Si 2p", "layer": "Si", "inner_atoms": 64, "of_which_a_hole_counts_in_the_mean": 1, "shift_eV": "the zero", "Si 2p binding energy from the valence edge of Si, eV": {"HSE06": 99.13, "r²SCAN": 99.28, "PBEsol": 99.59}, "standard_deviation_of_their_initial_state_shifts_in_PBEsol_eV": 0.07, "slope_of_the_layer's_initial_state_shifts_along_z_in_PBEsol_eV_per_nm": 0.03, "part of the line that is screening by the other layers, in the continuum model, eV": 0.02}, {"line": "Si 2p", "layer": "amorphous SiO₂ between interfaces 1 and 2", "inner_atoms": 9, "of_which_a_hole_counts_in_the_mean": 3, "shift_eV": {"HSE06": 3.72, "r²SCAN": 3.81, "PBEsol": 3.43}, "Si 2p binding energy from the valence edge of Si, eV": {"HSE06": 102.85, "r²SCAN": 103.09, "PBEsol": 103.02}, "standard_deviation_of_their_initial_state_shifts_in_PBEsol_eV": 0.22, "slope_of_the_layer's_initial_state_shifts_along_z_in_PBEsol_eV_per_nm": -0.39, "part of the line that is screening by the other layers, in the continuum model, eV": -0.54}, {"line": "O 1s", "layer": "amorphous SiO₂ between interfaces 1 and 2", "inner_atoms": 14, "of_which_a_hole_counts_in_the_mean": 3, "shift_eV": "the zero", "O 1s binding energy from the valence edge of Si, eV": {"HSE06": 531.98, "r²SCAN": 532.29, "PBEsol": 532.45}, "standard_deviation_of_their_initial_state_shifts_in_PBEsol_eV": 0.16, "slope_of_the_layer's_initial_state_shifts_along_z_in_PBEsol_eV_per_nm": -0.39, "part of the line that is screening by the other layers, in the continuum model, eV": -0.53}, {"line": "O 1s", "layer": "amorphous Hf₀.₅Zr₀.₅O₂", "inner_atoms": 27, "of_which_a_hole_counts_in_the_mean": 3, "shift_eV": {"HSE06": -1.46, "r²SCAN": -1.52, "PBEsol": -1.44}, "O 1s binding energy from the valence edge of Si, eV": {"HSE06": 530.52, "r²SCAN": 530.77, "PBEsol": 531.01}, "standard_deviation_of_their_initial_state_shifts_in_PBEsol_eV": 0.22, "slope_of_the_layer's_initial_state_shifts_along_z_in_PBEsol_eV_per_nm": 0.14, "part of the line that is screening by the other layers, in the continuum model, eV": 0.01}, {"line": "Si 2p", "layer": "amorphous SiO₂ between interfaces 3 and 4", "inner_atoms": 8, "of_which_a_hole_counts_in_the_mean": 3, "shift_eV": {"HSE06": 3.92, "r²SCAN": 4.01, "PBEsol": 3.6}, "Si 2p binding energy from the valence edge of Si, eV": {"HSE06": 103.05, "r²SCAN": 103.29, "PBEsol": 103.19}, "standard_deviation_of_their_initial_state_shifts_in_PBEsol_eV": 0.53, "slope_of_the_layer's_initial_state_shifts_along_z_in_PBEsol_eV_per_nm": -0.11, "part of the line that is screening by the other layers, in the continuum model, eV": -0.56}, {"line": "O 1s", "layer": "amorphous SiO₂ between interfaces 3 and 4", "inner_atoms": 16, "of_which_a_hole_counts_in_the_mean": 3, "shift_eV": {"HSE06": 0.0, "r²SCAN": -0.01, "PBEsol": -0.03}, "O 1s binding energy from the valence edge of Si, eV": {"HSE06": 531.97, "r²SCAN": 532.28, "PBEsol": 532.43}, "standard_deviation_of_their_initial_state_shifts_in_PBEsol_eV": 0.32, "slope_of_the_layer's_initial_state_shifts_along_z_in_PBEsol_eV_per_nm": -0.11, "part of the line that is screening by the other layers, in the continuum model, eV": -0.56}], "the_same_atoms_in_the_clean_stack": [{"atom": "Si6", "place": "0.7 Å into the Si from interface 4", "bonds_angstrom": {"H116": 1.476, "Si16": 2.332, "Si9": 2.34, "Si5": 2.436}, "iao_charge": 0.07, "Si 2p shift, eV": {"HSE06": 0.03, "r²SCAN": 0.05, "PBEsol": 0.0}, "parts_of_PBEsol's_shift_eV": {"initial_state": -0.21, "final_state": 0.21}}, {"atom": "O115", "place": "0.8 Å into the amorphous SiO₂ from interface 4", "bonds_angstrom": {"Si185": 1.605, "Si5": 1.643}, "bond_angles_degrees": [141], "iao_charge": -0.9, "O 1s shift, eV": {"HSE06": -0.75, "r²SCAN": -0.76, "PBEsol": -0.73}, "parts_of_PBEsol's_shift_eV": {"initial_state": -0.09, "final_state": -0.64}}], "with_the_defect": [{"charge": "0", "net_spin_moment_mu_B": 1, "hirshfeld_spins_in_dft's_HSE06": {"Si6": 0.55}, "Fermi levels at which our DFT code's HSE06 has it lowest of the charges that stayed at the defect, in eV over the valence edge of Si where that layer comes nearest, in a gap of 1.13 eV": [0.0, 0.78], "place": "0.7 Å into the Si from interface 4", "atoms_with_a_hole": [{"atom": "Si6", "which": "0.0 Å from the defect's centre", "place": "0.7 Å into the Si from interface 4", "bonds_angstrom": {"Si16": 2.328, "Si9": 2.335, "Si5": 2.417}, "bond_angles_degrees": [107, 108, 110], "iao_charge": -0.05, "size_check_eV": 0.0}, {"atom": "O115", "which": "3.5 Å from the defect's centre", "place": "0.8 Å into the amorphous SiO₂ from interface 4", "bonds_angstrom": {"Si185": 1.605, "Si5": 1.642}, "bond_angles_degrees": [140], "iao_charge": -0.9, "O 1s shift, eV": {"HSE06": -0.79, "r²SCAN": -0.8}, "change_eV": {"HSE06": -0.04, "r²SCAN": -0.04}, "size_check_eV": 0.01}], "near_atoms_angstrom": {"Si6": [0.0, 0.0, 0.0], "Si16": [-0.82, 1.85, 1.15], "Si9": [1.85, -0.76, 1.2], "Si5": [-1.65, -1.76, -0.04], "Si21": [-2.2, 0.57, 2.52], "Si22": [0.64, -2.23, 2.55], "O115": [-2.09, -2.4, -1.48], "O276": [1.28, -0.28, -3.36], "O161": [-1.43, -0.67, -3.27], "O111": [2.57, -1.97, -1.65], "O213": [-0.6, 1.73, -3.17], "Si13": [-3.47, -0.76, 1.04], "Si14": [-0.66, -3.53, 1.1], "Si131": [-0.23, 0.27, -3.76], "Si1": [3.36, -1.83, -0.19], "Si7": [-1.95, 3.45, -0.11], "Si30": [-0.79, -0.83, 3.81]}, "PBEsol's initial-state changes of the near atoms' lines, with no hole, eV": {"Si6 2p": 0.25, "Si16 2p": 0.09, "Si9 2p": 0.07, "Si5 2p": -0.02, "Si21 2p": 0.04, "Si22 2p": 0.03, "O115 1s": -0.03, "O276 1s": -0.02, "O161 1s": -0.04, "O111 1s": -0.05, "O213 1s": -0.01, "Si13 2p": -0.02, "Si14 2p": -0.02, "Si131 2p": -0.06, "Si1 2p": -0.04, "Si7 2p": -0.03, "Si30 2p": -0.01}}, {"charge": "−1", "net_spin_moment_mu_B": 0, "Fermi levels at which our DFT code's HSE06 has it lowest of the charges that stayed at the defect, in eV over the valence edge of Si where that layer comes nearest, in a gap of 1.13 eV": [0.78, 1.13], "place": "0.4 Å into the Si from interface 4", "atoms_with_a_hole": [{"atom": "Si6", "which": "0.0 Å from the defect's centre", "place": "0.4 Å into the Si from interface 4", "bonds_angstrom": {"Si16": 2.355, "Si9": 2.36, "Si5": 2.419}, "bond_angles_degrees": [98, 99, 101], "iao_charge": -0.34, "Si 2p shift, eV": {"HSE06": -1.41, "r²SCAN": -1.38, "PBEsol": -1.17}, "parts_of_PBEsol's_shift_eV": {"initial_state": -1.12, "final_state": -0.05}, "change_eV": {"HSE06": -1.45, "r²SCAN": -1.42, "PBEsol": -1.17}, "parts_of_PBEsol's_change_eV": {"initial_state": -0.91, "final_state": -0.26}, "size_check_eV": -0.02}, {"atom": "O115", "which": "3.5 Å from the defect's centre", "place": "0.8 Å into the amorphous SiO₂ from interface 4", "bonds_angstrom": {"Si185": 1.594, "Si5": 1.667}, "bond_angles_degrees": [139], "iao_charge": -0.91, "O 1s shift, eV": {"HSE06": -1.24, "r²SCAN": -1.22, "PBEsol": -1.13}, "parts_of_PBEsol's_shift_eV": {"initial_state": -0.46, "final_state": -0.67}, "change_eV": {"HSE06": -0.49, "r²SCAN": -0.46, "PBEsol": -0.4}, "parts_of_PBEsol's_change_eV": {"initial_state": -0.38, "final_state": -0.02}, "size_check_eV": -0.05}], "near_atoms_angstrom": {"Si6": [0.0, 0.0, 0.0], "Si16": [-0.88, 1.66, 1.42], "Si9": [1.67, -0.82, 1.45], "Si5": [-1.65, -1.75, 0.26], "O276": [1.2, -0.4, -3.17], "O115": [-2.16, -2.44, -1.17], "O213": [-0.68, 1.66, -2.96], "Si131": [-0.32, 0.17, -3.46], "O161": [-1.56, -0.75, -3.03], "O111": [2.48, -2.07, -1.35], "Si21": [-2.3, 0.49, 2.82], "Si22": [0.57, -2.32, 2.84], "Si1": [3.24, -1.9, 0.13], "Si7": [-2.01, 3.31, 0.21], "Si13": [-3.54, -0.86, 1.34], "O117": [-2.46, 2.75, -1.26], "Si14": [-0.76, -3.6, 1.39]}, "PBEsol's initial-state changes of the near atoms' lines, with no hole, eV": {"Si6 2p": -0.91, "Si16 2p": -0.35, "Si9 2p": -0.33, "Si5 2p": -0.5, "O276 1s": -0.23, "O115 1s": -0.38, "O213 1s": -0.22, "Si131 2p": -0.18, "O161 1s": -0.26, "O111 1s": -0.27, "Si21 2p": -0.34, "Si22 2p": -0.33, "Si1 2p": -0.31, "Si7 2p": -0.29, "Si13 2p": -0.31, "O117 1s": -0.23, "Si14 2p": -0.3}}], "agreement_of_the_functionals_on_the_changes": {"margin": 0.1, "all methods": {"on_each_atom's_sign": {"agree": 2, "disagree": 0, "too_close_to_tell": 1}, "on_each_pair's_order": {"agree": 3, "disagree": 0}}, "r²SCAN against HSE06": {"on_each_atom's_sign": {"agree": 2, "disagree": 0, "too_close_to_tell": 1}, "on_each_pair's_order": {"agree": 3, "disagree": 0}, "mean_difference": 0.02, "mean_absolute_difference_as_percent_of_the_mean_size": 3.0, "mean_absolute_difference_in_changes_between_atoms_as_percent_of_their_mean_size": 2.1}, "PBEsol against HSE06": {"on_each_atom's_sign": {"agree": 2, "disagree": 0}, "on_each_pair's_order": {"agree": 1, "disagree": 0}, "mean_difference": 0.185, "mean_absolute_difference_as_percent_of_the_mean_size": 19.1, "mean_absolute_difference_in_changes_between_atoms_as_percent_of_their_mean_size": 19.8}}, "median minutes for one hole on 32 CPUs, with each functional starting from the last one's orbitals": {"PBEsol": 7.4, "r²SCAN": 8.4, "HSE06": 58.8}, "run_times": ["single points of the ground state in VASP, in PBEsol, then r²SCAN, then HSE06, 3 runs (288 to 289 atoms): 6,220 to 7,826 s each on 32 vCPUs (AMD EPYC).", "single points with a core hole in VASP, in PBEsol, then r²SCAN, then HSE06, 21 runs (288 to 289 atoms): 3,311 to 9,223 s each on 32 vCPUs (AMD EPYC, Intel Xeon).", "single points with a core hole and no empty bands in VASP, from PBEsol's ground state, in PBEsol, then r²SCAN, then HSE06 (289 atoms): 13,271 s on 32 vCPUs (AMD EPYC).", "single points with a core hole and no empty bands in VASP, from PBEsol's ground state, in PBEsol, then r²SCAN, 2 runs (289 atoms): 1,214 to 1,228 s each on 32 vCPUs (AMD EPYC).", "single points with a core hole in VASP, in PBEsol, then r²SCAN (288 atoms): 1,333 s on 32 vCPUs (AMD EPYC)."]}